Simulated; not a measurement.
{"formula": "Pb2UO2(PO4)2", "space_group": "P-1", "property": "refractive index and optical absorption", "method": {"name": "r²SCAN by independent particles, moved to HSE06's gap, without excitons, local fields, phonons or spin–orbit coupling", "program": "dft", "known_error": "In our tests on 54 crystals with direct gaps over 1.2 eV, it missed the refractive index measured below the gap by 3% on average, while Abbe numbers were about a quarter too high, and absorption near the edge was often only half the measured."}, "notes": ["With an empty 5f shell, the real absorption can begin far under HSE06's gap. UO₃'s begins about 1 eV under it (Wei et al., Chem. Sci. 16, 6744, 2025), and uranyl salts absorb from 2.5 eV (Skrodzki et al., Sci. Rep. 8, 11629, 2018), though our HSE06 gives UO₂F₂ a gap of 5.0 eV. If p, d or f levels of Pb and uranium form a band edge, spin–orbit coupling mixes them, which can brighten a weak or forbidden transition, though not one that parity forbids, and can shrink the spread between polarisations. r²SCAN misplaces the f levels of uranium, so the transitions from or to them are unreliable.", "The onsets share the error of HSE06's gap.", "Coordinates of k are in the reciprocal axes of the conventional cell.", "The remaining notes are on the crystal's structure and ground state.", "Where empty 5f levels set the gap, that in r²SCAN can be far narrower than a hybrid functional's, and we haven't tested it against measurement.", "With spin–orbit coupling a gap in r²SCAN is usually too narrow, so it needn't be nearer the real one than the gap without."], "caution": "Some of these results are doubtful; see the notes after them.", "values": {"refractive_index_at_long_wavelengths": 1.84, "electronic_permittivity": 3.39, "refractive_index_at_589_nm": 1.88, "refractive_index_at_589_nm_by_polarisation": {"at 30° from c": 1.85, "at 34° from a": 1.86, "at 16° from b": 1.92}, "birefringence_at_long_wavelengths": 0.076, "birefringence_at_589_nm": 0.065, "abbe_number": 30, "onset_of_direct_absorption_at_1_per_μm_eV": 3.7, "onset_above_band_gap_eV": 0.1, "onset_of_direct_absorption_at_10_per_μm_eV": 4.33, "direct_absorption_at_589_nm_per_μm": 0, "efficiency_of_an_ideal_solar_cell_0.5_μm_thick_by_direct_absorption_percent": 0.6}, "structure": {"cell": {"a": 6.682, "b": 6.873, "c": 10.485, "alpha": 86.09, "beta": 78.15, "gamma": 81.61}, "sites": [["Pb", "2i", 0.233, 0.45, 0.2274], ["Pb", "2i", 0.2259, 0.7993, 0.548], ["U", "2i", 0.3856, 0.1164, 0.8395], ["P", "2i", 0.1329, 0.9663, 0.1823], ["P", "2i", 0.2208, 0.3165, 0.5501], ["O", "2i", 0.0345, 0.1399, 0.851], ["O", "2i", 0.0436, 0.1601, 0.2475], ["O", "2i", 0.0923, 0.1637, 0.5205], ["O", "2i", 0.0876, 0.4829, 0.6329], ["O", "2i", 0.2651, 0.8273, 0.2659], ["O", "2i", 0.2993, 0.0046, 0.0587], ["O", "2i", 0.3371, 0.413, 0.425], ["O", "2i", 0.3569, 0.3631, 0.8921], ["O", "2i", 0.3811, 0.2048, 0.6258], ["O", "2i", 0.4272, 0.8662, 0.7881]], "relaxed_in": "r²SCAN", "starting_structure": "a measured one from the Crystallography Open Database"}, "ground_state": {"method": "r²SCAN", "program": "dft", "energy_above_hull_meV_per_atom": 0, "magnetic_order": "none"}, "notes_on_the_results": {"notes": ["Every transition is moved up by 1.48 eV, which makes the least direct gap 3.60 eV, as in HSE06. That is also its band gap, to within 0.02 eV.", "The transition across r²SCAN's least direct gap, at the zone-boundary point k = (0, 0.5, 0), is forbidden or nearly so: its Kane energy 2|p|²/m is under 0.01 eV. No transition at that point up to 3.0 eV higher has a mean Kane energy of 1 eV.", "Some polarisation reaches 1 per μm at 3.66 eV, and at 4.06 eV all of them do, a spread of 0.39 eV. The first polarisation lies at 17° from c and the last at 17° from b, 89° apart.", "Up to 11 eV, the mean ε₂, smoothed, has peaks of 1.1 at 4.5 eV, 0.92 at 6.0 eV and 4.4 at 8.8 eV.", "Spin–orbit coupling, which is left out, narrows the least direct gap by 0.16 eV, and may move the onsets by as much.", "A uranyl group also absorbs light from about 2.5 eV (Skrodzki et al., 2018, Sci. Rep. 8, 11629), by an excitation within the group, which a band gap leaves out."]}, "run_times": {"this_property": ["HSE06 single point with band energies (30 atoms, 24 k-points, bands at 4 k-points): 4.7 min on 32 vCPUs (AMD EPYC).", "r²SCAN single point with independent-particle optics, 2 runs (30 atoms, 40 k-points): 27 s (1 k-point for the optics, 68 empty bands) and 6.1 min (121 empty bands) on 16 vCPUs (AMD EPYC).", "Together these used 4.2 vCPU-hours."]}}